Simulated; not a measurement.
{"formula": "Ag2ZnIn", "space_group": "P4mm", "property": "optical response and colour of a metal", "method": {"name": "r²SCAN", "program": "dft", "known_error": "In our tests on 21 metals, its reflectance near 633 nm missed the measured one by 4 percentage points in the median, but by 19 to 28 in copper, TiN and AuAl₂, and in an earlier test by 38 in VN."}, "notes": ["The spectrum is that of independent particles, without local fields or spin–orbit coupling. The free electrons' damping isn't calculated, but taken as 0.1 eV. The transitions between bands are smeared by 0.1 eV, and their lifetimes, which would smooth peaks and dips, are left out.", "A reflectance is a flat surface's at normal incidence, and the colour is that of its mirror reflection in daylight. They and ε are means over polarisations. The film is free-standing and has that mean ε, and the sunlight is AM1.5G. The sphere is far smaller than the wavelength, and a value for a range is a mean over photon energy. The dip is the lowest clear local minimum from 390 to 750 nm, and its place is only rough.", "r²SCAN puts the filled d bands of Ag too high, so any transitions from them begin too low, in a true metal by some tenths of an eV.", "The lowest plasmon is taken as the first energy at which ε₁ rises through zero with an ε₂ under 2, or under 5 if that zero is sharp. The strongest peak of energy loss can lie far higher. Over 8 eV ε₁ often grazes zero, so the plasmon can be many eV wide, and another zero could have counted. Its energy hasn't been tested against measurement."], "values": {"unscreened_plasma_energy_of_free_electrons_eV": 8.18, "least_unscreened_plasma_energy_over_polarisations_eV": 7.66, "polarisation_of_plasmon_and_onset": "none, as they are those of the mean ε", "lowest_plasmon_eV": 10.11, "interband_onset_eV": null, "reflectance_percent": {"450 nm": 73, "550 nm": 73, "633 nm": 74, "650 nm": 74}, "permittivity_at_633_nm": {"ε1": -17, "ε2": 17}, "dip_in_reflectance": {"wavelength_nm": 510, "reflectance_percent": 73}, "interband_ε2": {"0.5 eV": 47, "0.75 eV": 28, "1 eV": 33, "1.25 eV": 36, "1.5 eV": 22, "2 eV": 17, "3 eV": 11, "5 eV": 2.3}, "plasmonic_quality_−ε1/ε2_at_633_nm": 1.0, "colour_CIELAB": {"L*": 89, "a*": 0, "b*": 0, "C*": 0}, "sunlight_absorbed_by_an_opaque_piece_percent": 20, "daylight_through_a_10_nm_film_percent": 21, "width_of_hyperbolic_range_eV": 0.0, "absorption_of_a_small_sphere_in_water_um2_per_um3": {"400 to 700 nm": 10, "700 to 1350 nm": 2.6}, "mean_interband_ε2_from_800_to_2500_nm": 32}, "structure": {"cell": {"a": 3.506, "c": 5.904}, "sites": [["Ag", "1a", 0, 0, 0], ["Ag", "1b", 0.5, 0.5, 0.2555], ["Zn", "1a", 0, 0, 0.4623], ["In", "1b", 0.5, 0.5, 0.7438]], "relaxed_in": "r²SCAN", "starting_structure": "a calculated one from the Alexandria database"}, "ground_state": {"method": "r²SCAN", "program": "dft", "energy_above_hull_meV_per_atom": 59, "magnetic_order": "none"}, "notes_on_the_results": {"notes": ["The free electrons' plasma energy is 8.18 eV (8.4 across c and 7.7 along c). With the transitions between bands, the lowest plasmon lies at 10.11 eV, where the mean ε₁ rises through zero and ε₂, with the free electrons' part, is 1.3.", "Up to 8 eV, the mean ε₂ of the transitions between bands has a local peak of 43 at 1.1 eV. It is already over 1 at 0.3 eV, the lowest energy that is looked at, so no onset is given. A clear window, in which it stays under 1 just above the plasmon, is looked for only where the plasmon lies under 5 eV.", "At 633 nm, by axis, ε is −24 + 15i across c and −4.5 + 21i along c. Depending on the polarisation, it reflects 81% across c and 59% along c, a contrast of 23 points by the unrounded values.", "The absorption of a small sphere of it in water has no strong, clear peak between 0.5 and 5 eV, but rises to 236 μm² per μm³ by 5 eV. The sphere's plasmon needs ε₁ near −3.5 and a small ε₂."]}, "run_times": {"this_property": ["r²SCAN single point with independent-particle optics (4 atoms, 810 k-points, 405-point k-mesh for the optics, 56 bands, k·p interpolation between the k-points): 47 s on 4 vCPUs (Intel Xeon)."]}}